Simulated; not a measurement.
{"formula": "MgPt2", "space_group": "I4_1/amd", "property": "relaxed structure and formation energy", "method": {"name": "r²SCAN", "program": "our DFT code", "known_error": "On alloys and other crystals with few anions or none in our tests, it missed measured formation enthalpies by 0.05 eV per atom and volumes by 1.5% on average. Its competing phases and elements may have used any of our builds. Put on one zero, their energies agreed within 0.13 meV per atom in nine of ten, but about one magnetic run in fifty ended in another state."}, "notes": ["A learned potential took the relaxation's first steps, and DFT finished it. No distortion of lower symmetry was looked for, except any that an order of spins or orbitals brings, so the crystal may be unstable against one.", "The values with spin–orbit coupling rest on a further run, with no atom moved. All the others leave it out. In our tests on six compounds, our DFT code and VASP differed by 0.01 eV per atom on average in the coupling's effect on the formation energy.", "The hull is built from a list of measured and predicted phases of these elements, in the same method. Most of those were relaxed by a learned potential and then loosely by DFT, which in a few left the potential's cell as it was.", "In our tests the cohesive energies of 22 transition metals missed by 0.4 eV per atom on average, and a compound carries its elements' errors in proportion.", "The states at the Fermi level are averaged over about 0.1 eV.", "A label such as Pt1 counts that element's sites, in the structure's order.", "The formation energy is relative to hcp Mg and fcc Pt."], "values": {"formation_energy_eV_per_atom": -0.721, "energy_above_hull_meV_per_atom": 0, "cohesive_energy_eV_per_atom": 5.08, "band_gap_eV": 0.0, "states_at_fermi_level_per_eV_per_atom": 0.37, "unenhanced_sommerfeld_coefficient_mJ_per_K2_per_mol_of_atoms": 0.86, "density_g_per_cm3": 14.93, "volume_Å3_per_atom": 15.36, "magnetic_order": "none", "formation_energy_with_spin_orbit_eV_per_atom": -0.688, "band_gap_with_spin_orbit_eV": 0.0, "states_at_fermi_level_with_spin_orbit_per_eV_per_atom": 0.39, "dimensions_of_bonding": 3, "is_polar": false, "nearest_neighbours_Å": {"Mg–Pt": 2.7, "Pt–Pt": 2.77}, "neighbours": {"Mg": "10 Pt at 2.70 to 2.86 Å and 2 Mg at 2.95 Å [cuboctahedron]", "Pt1": "4 Mg (2 at 2.70 and 2 at 2.76 Å) and 8 Pt (4 at 2.77, 2 at 2.79 and 2 at 2.85 Å) [cuboctahedron]", "Pt2": "6 Pt (2 at 2.77, 2 at 2.79 and 2 at 2.85 Å) and 6 Mg (4 at 2.77 and 2 at 2.86 Å) [cuboctahedron]"}, "lowest_mixture_of_other_formulas": [{"formula": "MgPt3", "space_group": "Pm-3m", "share_of_atoms": 0.667, "formation_energy_eV_per_atom": -0.625, "structure_is_from": "the Materials Project"}, {"formula": "MgPt", "space_group": "P4/mmm", "share_of_atoms": 0.333, "formation_energy_eV_per_atom": -0.912, "structure_is_by_analogy": true}], "energy_above_that_mixture_meV_per_atom": 0}, "structure": {"origin_choice": 2, "cell": {"a": 3.914, "c": 24.065}, "sites": [["Mg", "8e", 0, 0.25, 0.2959], ["Pt", "8e", 0, 0.25, 0.1234], ["Pt", "8e", 0, 0.25, 0.7907]], "relaxed_in": "r²SCAN", "before_relaxation": {"source": "a calculated one from the Alexandria database", "space_group": "I4_1/amd", "origin_choice": 2, "cell": {"a": 3.95, "c": 24.228}, "sites": [["Mg", "8e", 0, 0.25, 0.2959], ["Pt", "8e", 0, 0.25, 0.1235], ["Pt", "8e", 0, 0.25, 0.7907]]}}, "notes_on_the_results": {"notes": ["Another structure of this formula, one built by analogy with a form of MgPd₂, in space group Pnma, lies 18 meV per atom above the crystal.", "The relaxed crystal is itself among the listed phases, one from Alexandria.", "No lower state came from starting with parallel spins."]}, "run_times": {"relaxation_and_ground_state": ["The learned potential PET-MAD, first guess at the structure, which DFT may not use (12 atoms): 9 s on 4 vCPUs (AMD EPYC).", "Our DFT code, r²SCAN single point, 5 runs (12 atoms): from 8 s (243 k-points, light settings) to 18 s (243 k-points, spin-polarised, light settings) on 4 vCPUs (AMD EPYC), summing to 70 s.", "Our DFT code, r²SCAN relaxation (12 atoms, 200 k-points, 5 steps): 10 s on 16 vCPUs (AMD EPYC).", "Our DFT code, r²SCAN single point with band energies (12 atoms, 256 k-points, bands at 119 k-points): 13 s on 16 vCPUs (AMD EPYC).", "Our DFT code, r²SCAN single point with density of states (12 atoms, 144 k-points, 1,152-point k-mesh for the density of states): 10 s on 16 vCPUs (AMD EPYC).", "Our DFT code, r²SCAN+SOC single point with density of states (12 atoms, 144 k-points, 1,152-point k-mesh for the density of states): 28 s on 16 vCPUs (AMD EPYC).", "Together these used 22 vCPU-minutes."]}}